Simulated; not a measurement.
{"formula": "Sc2Zr4In3N3", "space_group": "C2/c", "property": "Bader charges", "method": {"name": "r²SCAN, with Bader's analysis of the density", "program": "our DFT code", "known_error": "In our tests on over 100 crystals, our DFT code's and VASP's mean charges of an element differed by 0.01 e in the median, and by about 0.3 e at most, in perchlorates, where our DFT code's match a calculation with all the electrons."}, "notes": ["A Bader charge is not an oxidation state: in a salt it's usually smaller, and in an alloy it also counts how the atoms share the space.", "Our own script averages the atoms' charges, and gives any maximum of the density on a bond between two like atoms of a non-metal or metalloid to those atoms.", "Electrons between the atoms, as in an electride, count as an atom's unless the density has a maximum there."], "structure": {"cell": {"a": 9.916, "b": 5.73, "c": 15.071, "beta": 102.6}, "sites": [["Sc", "8f", 0.055, 0.0822, 0.9183], ["Zr", "8f", 0.11, 0.4151, 0.0814], ["Zr", "8f", 0.224, 0.4174, 0.4186], ["In", "4e", 0, 0.5828, 0.25], ["In", "8f", 0.1674, 0.0845, 0.2504], ["N", "4c", 0.25, 0.25, 0], ["N", "8f", 0.0826, 0.2476, 0.5]], "relaxed_in": "r²SCAN", "starting_structure": "a calculated one from the Open Quantum Materials Database"}, "values": {"mean_charges_e": {"Sc": 1.56, "Zr": 1.5, "In": -1.04, "N": -2.01}, "mean_basin_volumes_Å3": {"Sc": 10.8, "Zr": 15.1, "In": 29.0, "N": 13.3}}, "ground_state": {"method": "r²SCAN", "program": "our DFT code", "energy_above_hull_meV_per_atom": 8, "magnetic_order": "none"}, "run_times": {"this_property": ["Our DFT code, r²SCAN single point with Bader charges (24 atoms, 225 k-points): 34 s on 16 vCPUs (AMD EPYC)."]}}